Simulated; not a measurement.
{"formula": "Ir5Pt", "space_group": "P4/mmm", "property": "electric field gradients and quadrupole couplings", "method": {"name": "r²SCAN", "program": "dft", "known_error": "In our tests on 74 crystals, 83 quadrupole couplings of various elements lay typically 10% from the measured ones, and within 25% four times in five, though small ones can be far off."}, "notes": ["Spin–orbit coupling is left out, which can move the gradients at and beside Ir and Pt. In our tests it moved some heavy elements' by next to nothing, and Bi's in Bi₂Se₃ by over half."], "caution": "Some of these results are doubtful; see the notes after them.", "values": {"sites": null}, "structure": {"cell": {"a": 2.727, "c": 11.614}, "sites": [["Ir", "1a", 0, 0, 0], ["Ir", "2g", 0, 0, 0.3269], ["Ir", "2h", 0.5, 0.5, 0.1662], ["Pt", "1d", 0.5, 0.5, 0.5]], "relaxed_in": "r²SCAN", "starting_structure": "a calculated one from the Alexandria database"}, "ground_state": {"method": "r²SCAN", "program": "dft", "energy_above_hull_meV_per_atom": 30, "magnetic_order": "none"}, "notes_on_the_results": {"notes": ["The gradients are for atoms at rest. Vzz is the tensor's principal value of largest size, in 10²¹ V/m², and η its asymmetry. C_Q is the size of eQVzz/h, for ¹⁹¹Ir, which has spin 3/2 and Q = +816 mb (Stone, IAEA, INDC(NDS)-0833, 2021). A site's number counts its element's sites in the structure's order. None is given as a value, since a gradient at Ir didn't settle.", "The gradient at Ir1 didn't settle, since its Vzz of about −0.28 changes by 0.61 on a coarser mesh of k-points.", "The gradient at Ir2 didn't settle, since its Vzz of about +1.35 changes by 0.46 on a coarser mesh of k-points.", "At Ir3, Vzz = −2.28 along c and η = 0, so ¹⁹¹Ir has C_Q = 44.9 MHz and its NQR line at 22.5 MHz. A coarser mesh of k-points changes it by 12%.", "By Löwdin's projections, Ir3's d orbitals hold 7.83 electrons, and dxy + dx²−y² − (dxz + dyz)/2 − dz² is −0.01, with z along the axis of Vzz. These counts move charge from anions to cations, so they compare only between sites with like neighbours, and to about 0.03 electron. A positive imbalance makes Vzz more positive, but uneven p orbitals, which aren't counted, often outweigh it.", "Vzz at other sites: Pt +0.64. Vzz at Pt is unsure, since it changes much with the k-points.", "At another element's site that isn't called unsure, a coarser mesh of k-points may change the gradient by up to a quarter, or by 0.04 × 10²¹ V/m² where it is small."]}, "run_times": {"this_property": ["r²SCAN single point with electric field gradients (6 atoms, 4,410 k-points, 800 eV cutoff): 44 s on 16 vCPUs (AMD EPYC).", "r²SCAN single point with electric field gradients (6 atoms, 2,166 k-points, 800 eV cutoff): 99 s on 4 vCPUs (AMD EPYC).", "r²SCAN single point (6 atoms, 972 k-points): 19 s on 4 vCPUs (AMD EPYC).", "Together these used 20 vCPU-minutes."]}}